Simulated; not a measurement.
{"formula": "KPH2S2", "space_group": "C2/c", "property": "effective masses", "method": {"name": "r²SCAN without spin–orbit coupling or phonons, as the bare bands' conductivity masses, averaged over each edge's carriers at 300 K", "program": "The DFT code and BoltzTraP2 26.3.1", "known_error": "In our tests against HSE06 with spin–orbit coupling, r²SCAN's mean masses were 8% off for the electrons of 12 semiconductors and 13% off for the holes of nine, which were mostly too light."}, "notes": ["A carrier's mass is the harmonic mean over directions.", "The distance to the next band is the least at one k-point, among the states within 0.1 eV of the edge.", "Coordinates of k are in the reciprocal axes of the conventional cell.", "The remaining notes are on the crystal's structure and ground state.", "The gap in r²SCAN is typically 20 to 30% too narrow, by our tests."], "caution": "The crystal's structure or ground state is in some doubt; see the notes after the results.", "values": {"electron_mass_mₑ": 0.84, "electron_masses_by_direction_mₑ": {"at 2° from a": 0.59, "along b": 0.65, "at 2° from the normal to the ab plane": 3.2}, "electron_density_of_states_mass_mₑ": 1.5, "effective_density_of_conduction_states_at_300_K_per_cm3": 4.8e+19, "conduction_bottom_at": "zone-boundary point k = (1, 0, −0.5)", "distance_to_the_next_conduction_band_eV": 0.0, "hole_mass_mₑ": 3.0, "hole_masses_by_direction_mₑ": {"along [10−1]": 1.3, "along b": 6.6, "at 9° from [101]": 12}, "hole_density_of_states_mass_mₑ": 7.3, "effective_density_of_valence_states_at_300_K_per_cm3": 5e+20, "valence_top_at": "near k = (0.71, 0, −0.18)", "distance_to_the_next_valence_band_eV": 0.1}, "structure": {"cell": {"a": 9.005, "b": 8.418, "c": 7.9, "beta": 117.35}, "sites": [["K", "4e", 0, 0.1096, 0.25], ["P", "4e", 0, 0.6623, 0.25], ["H", "8f", 0.0892, 0.4442, 0.9013], ["S", "8f", 0.1629, 0.2153, 0.6949]], "relaxed_in": "r²SCAN", "starting_structure": "a calculated one, made by putting other elements into a structure from the Materials Project or the Crystallography Open Database and relaxing it with the learned potential PET-OMat"}, "ground_state": {"method": "r²SCAN", "program": "dft", "energy_above_hull_meV_per_atom": 0, "magnetic_order": "none"}, "notes_on_the_results": {"notes": ["Two bands meet at the conduction bottom, to within 5 meV.", "The remaining notes are on the crystal's structure and ground state.", "The crystal's relaxation moved far from the starting structure."]}, "run_times": {"this_property": ["r²SCAN single point with band energies, 5 runs (12 atoms, 36 k-points): from 6 s to 14 s (both of those: bands at 320 k-points) on 16 vCPUs (Intel Xeon), summing to 47 s.", "r²SCAN single point with band energies, 2 runs (12 atoms, 36 k-points): 5 s (bands at 2 k-points) and 11 s (bands at 48 k-points) on 4 vCPUs (Intel Xeon).", "BoltzTraP2, band interpolation and Boltzmann transport (12 atoms, 7 bands, 615 irreducible k-points): 22 s on 4 vCPUs (AMD EPYC).", "Together these used 15 vCPU-minutes."]}}